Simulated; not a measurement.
{"formula": "La2Co2Al", "space_group": "C2/c", "property": "relaxed structure and formation energy", "method": {"name": "r²SCAN", "program": "dft", "known_error": "On magnetic metals in our tests, it missed measured formation enthalpies by 0.08 eV per atom and volumes by 2% on average. Its competing phases and elements may have used any of our builds. Put on one zero, their energies agreed within 0.13 meV per atom in nine of ten, but about one magnetic run in fifty ended in another state."}, "notes": ["A learned potential took the relaxation's first steps, and DFT finished it. No distortion of lower symmetry was looked for, except any that an order of spins or orbitals brings, so the crystal may be unstable against one.", "The hull is built from a list of measured and predicted phases of these elements, in the same method. Most of those were relaxed by a learned potential and then loosely by DFT, which in a few left the potential's cell as it was.", "In our tests the cohesive energies of 22 transition metals missed by 0.4 eV per atom on average, and a compound carries its elements' errors in proportion.", "The states at the Fermi level are averaged over about 0.1 eV.", "The formation energy is relative to double hcp La, ferromagnetic fcc Co (lower in r²SCAN than its usual form) and fcc Al.", "r²SCAN puts the magnetic metals Cr, Fe and Co too low in energy beside many of their compounds, so one that has been made can seem unstable, most of all where that element is among its competing phases. In our tests, the formation energies of CoSb, Co₂P, Zr₂Co, HfCo₂, FeGe, FeSi and Cr₃Si lay about 0.1 to 0.2 eV per atom above measured ones, but those of Pt's alloys with Cr or Fe (CrPt₃, FePt, FePt₃ and Fe₃Pt) lay about as far below.", "r²SCAN can give a metal moments that are too large, or that the real one lacks, and can choose the wrong order."], "caution": "Some of these results are doubtful; see the notes after them.", "values": {"formation_energy_eV_per_atom": -0.133, "energy_above_hull_meV_per_atom": 117, "cohesive_energy_eV_per_atom": 4.31, "band_gap_eV": 0.0, "states_at_fermi_level_per_eV_per_atom": 0.69, "unenhanced_sommerfeld_coefficient_mJ_per_K2_per_mol_of_atoms": 1.63, "density_g_per_cm3": 6.73, "volume_Å3_per_atom": 20.85, "magnetic_order": "antiferromagnetic", "kind_of_order_is_decided_in_this_method": true, "net_moment_μB_per_formula_unit": 0.0, "dimensions_of_bonding": 3, "is_polar": false, "nearest_neighbours_Å": {"Co–Co": 2.38, "Co–Al": 2.6, "La–Co": 2.9}, "neighbours": {"La": "6 Co at 2.90 to 3.13 Å, 4 Al at 3.25 to 3.53 Å and 5 La (1 at 3.53, 1 at 3.54 and 3 at 3.64 Å)", "Co": "1 Co at 2.38 Å, 2 Al at 2.60 and 2.64 Å and 6 La at 2.90 to 3.13 Å", "Al": "4 Co (2 at 2.60 and 2 at 2.64 Å) and 8 La at 3.25 to 3.53 Å [distorted icosahedron]"}, "lowest_mixture_of_other_formulas": [{"formula": "CoAl", "space_group": "Pm-3m", "share_of_atoms": 0.4, "formation_energy_eV_per_atom": -0.537, "structure_is_from": "the Materials Project"}, {"formula": "La4Co", "space_group": "I4_1/amd", "share_of_atoms": 0.333, "formation_energy_eV_per_atom": -0.05, "structure_is_from": "Alexandria"}, {"formula": "LaCo", "space_group": "P6_3/mmc", "share_of_atoms": 0.267, "formation_energy_eV_per_atom": -0.07, "structure_is_from": "our own calculations"}], "energy_above_that_mixture_meV_per_atom": 117}, "structure": {"cell": {"a": 9.517, "b": 5.791, "c": 7.835, "beta": 105.07}, "sites": [["La", "8f", 0.1448, 0.1465, 0.1481], ["Co", "8f", 0.1439, 0.3515, 0.5105], ["Al", "4e", 0, 0.6174, 0.25]], "relaxed_in": "r²SCAN", "before_relaxation": {"source": "a calculated one from the Alexandria database", "space_group": "C2/c", "cell": {"a": 9.674, "b": 5.688, "c": 7.69, "beta": 104.3}, "sites": [["La", "8f", 0.1457, 0.1479, 0.1475], ["Co", "8f", 0.139, 0.3604, 0.5059], ["Al", "4e", 0, 0.6189, 0.25]]}}, "notes_on_the_results": {"notes": ["Learned potentials relaxed some other structures of this formula and put them higher, and DFT didn't calculate them, so one may still be lower. The nearest is in space group Immm, and is estimated to lie about 25 meV per atom higher.", "The relaxed crystal is itself among the listed phases, one from Alexandria."]}, "run_times": {"relaxation_and_ground_state": ["The learned potential PET-OMat, first guess at the structure, which DFT may not use (10 atoms): 9 s on 4 vCPUs (AMD EPYC).", "r²SCAN single point, 2 runs (10 atoms): 17 s (48 k-points, spin-polarised) and 21 s (240 k-points, light settings) on 4 vCPUs (AMD EPYC).", "r²SCAN single point, 15 runs (spin-polarised): from 11 s (10 atoms, 240 k-points, light settings) to 90 s (40 atoms, 60 k-points, light settings) on 16 vCPUs (AMD EPYC), summing to 7.0 min.", "r²SCAN relaxation, 2 runs (spin-polarised, 8 steps): 31 s (10 atoms, 192 k-points) and 64 s (20 atoms, 96 k-points) on 16 vCPUs (AMD EPYC).", "r²SCAN single point, 2 runs (10 atoms, 240 k-points, spin-polarised, light settings): 79 s to 3.3 min each on 16 vCPUs (AMD EPYC).", "r²SCAN single point with band energies (20 atoms, 250 k-points, bands at 175 k-points, spin-polarised): 1.8 min on 16 vCPUs (AMD EPYC).", "Together these used 4.0 vCPU-hours."]}}